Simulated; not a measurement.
{"formula": "TiTeSe4", "space_group": "Imma", "property": "electric field gradients and quadrupole couplings", "method": {"name": "r²SCAN+rVV10", "program": "dft", "known_error": "In our tests on 74 crystals, 83 quadrupole couplings of various elements lay typically 10% from the measured ones, and within 25% four times in five, though small ones can be far off."}, "notes": ["The gradients are for atoms at rest. Vzz is the tensor's principal value of largest size. A coupling is the size of eQVzz/h, for the isotope's tabulated quadrupole moment Q (Stone, IAEA, INDC(NDS)-0833, 2021). A site's number counts its element's sites in the structure's order.", "Spin–orbit coupling is left out, which can move the gradients at and beside Te. In our tests it moved some heavy elements' by next to nothing, and Bi's in Bi₂Se₃ by over half."], "caution": "The crystal's structure or ground state is in some doubt; see the notes after the results.", "values": {"sites": {"Ti": {"Vzz_1e21_V_per_m2": 1.0, "asymmetry": 0.17, "Vzz_axis": "at 46° to its shortest bond (to Se)", "isotope": "49Ti", "quadrupole_coupling_size_MHz": 5.99, "highest_NQR_line_MHz": 1.28}, "Te": {"Vzz_1e21_V_per_m2": -5.96, "asymmetry": 0.45}, "Se1": {"Vzz_1e21_V_per_m2": 23.8, "asymmetry": 0.16}, "Se2": {"Vzz_1e21_V_per_m2": -24.3, "asymmetry": 0.1}}}, "structure": {"cell": {"a": 7.315, "b": 7.739, "c": 10.918}, "sites": [["Ti", "4c", 0.25, 0.25, 0.25], ["Te", "4a", 0, 0, 0], ["Se", "8h", 0, 0.0144, 0.2514], ["Se", "8i", 0.2292, 0.25, 0.4861]], "relaxed_in": "r²SCAN+rVV10", "starting_structure": "a calculated one from the Alexandria database"}, "ground_state": {"method": "r²SCAN+rVV10", "program": "dft", "energy_above_hull_meV_per_atom": 25, "magnetic_order": "none"}, "notes_on_the_results": {"notes": ["The remaining notes are on the crystal's structure and ground state.", "In r²SCAN+rVV10, a gap as narrow as this crystal's is often half the real one, or less."]}, "run_times": {"this_property": ["r²SCAN+rVV10 single point with electric field gradients (12 atoms, 5×5×5 k-mesh): 27 s on 4 vCPUs (AMD EPYC)."]}}